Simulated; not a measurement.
{"material": "Mo(110) on Pd₂Si(11−21) (Fe₂P structure)", "family": "metal films on silicides and a germanide", "design": {"metal": "Mo(110)", "substrate": "Pd2Si(11-21)"}, "interface": "Mo(110) on Pd₂Si(11−21) (Fe₂P structure)", "metal_structure": "bcc", "model": "A clean film on a clean face, at 0 K. It is strained to a common cell with at least six of its atoms to a layer, and never to a smaller one or a multiple of that, even where the two lattices match, so it usually meets the face at many different sites. The work of adhesion is the work to part them, or twice the metal's surface energy if that is less. The contact angle follows from it by the Young–Dupré equation.", "method": "r²SCAN+rVV10 with PAW at 450 eV, in the DFT code. The learned potential PET-MAD searched for the face's reconstruction and the film's placing, and DFT relaxed the lowest that it found, with the ceramic's lower half held and the film's outer layers rigid. There is no dipole correction. Each material's crystal and surface energy, and an insulator's band edges, were calculated once beforehand, and aren't among this design's timed runs.", "check_against_measurements": {"summary": "No measurement of wetting was found for these crystals, so the values are unchecked. On insulating oxides and halides, the same method's changes were 0.73 J/m² off, against 0.84 for predicting none.", "properties": {}}, "work_of_adhesion_J_per_m2": 3.97, "work_to_part_J_per_m2": 3.97, "work_to_part_before_sides_relax_J_per_m2": 4.3, "work_to_part_by_PET_MAD_J_per_m2": 3.39, "given_back_as_sides_relax_J_per_m2": {"film": 0.1, "ceramic": 0.23}, "contact_angle_degrees": 80, "metal_surface_energy_J_per_m2": 3.37, "ceramic_surface_energy_mean_of_both_faces_J_per_m2": 1.76, "first_layer_above_highest_ceramic_atom_angstrom": 1.96, "first_layer_to_nearest_ceramic_atom": {"Mo–Si": {"least_angstrom": 2.48, "mean_angstrom": 2.82, "film_atoms": 16, "film_atoms_near_the_least": 11, "near_means_within_angstrom": 0.35}, "Mo–Pd": {"least_angstrom": 2.62, "mean_angstrom": 2.81, "film_atoms": 16, "film_atoms_near_the_least": 14, "near_means_within_angstrom": 0.35}}, "in_the_top_angstrom_of_a_cell_of_the_bare_face": "3 Si and 6 Pd", "area_angstrom2": 106.2, "film_principal_strains": [-0.0027, -0.0472], "angle_as_laid_between_film_shortest_in_plane_bond_and_face_shortest_repeat_degrees": 9.6, "k_mesh": [4, 2, 1], "crystals": ["Pd₂Si is indexed in P-62m, with a = 6.460 Å, c = 3.479 Å, as DFT relaxed it. It started from the Crystallography Open Database's entry 9017376, which PET-MAD relaxed first."], "structure_relaxed_by_PET_MAD": {"cell_angstrom": [[-1.195, 7.239, 0.0], [-14.675, 0.0, 0.0], [0.0, 0.0, 27.916]], "elements": ["Si", "Si", "Pd", "Pd", "Pd", "Pd", "Pd", "Pd", "Pd", "Pd", "Pd", "Pd", "Pd", "Pd", "Si", "Si", "Si", "Si", "Si", "Si", "Pd", "Pd", "Pd", "Pd", "Pd", "Pd", "Pd", "Pd", "Pd", "Pd", "Pd", "Pd", "Si", "Si", "Si", "Si", "Si", "Si", "Pd", "Pd", "Pd", "Pd", "Pd", "Pd", "Pd", "Pd", "Pd", "Pd", "Pd", "Pd", "Si", "Si", "Si", "Si", "Si", "Si", "Pd", "Pd", "Pd", "Pd", "Pd", "Pd", "Pd", "Pd", "Pd", "Pd", "Pd", "Pd", "Si", "Si", "Si", "Si", "Mo", "Mo", "Mo", "Mo", "Mo", "Mo", "Mo", "Mo", "Mo", "Mo", "Mo", "Mo", "Mo", "Mo", "Mo", "Mo", "Mo", "Mo", "Mo", "Mo", "Mo", "Mo", "Mo", "Mo", "Mo", "Mo", "Mo", "Mo", "Mo", "Mo", "Mo", "Mo", "Mo", "Mo", "Mo", "Mo", "Mo", "Mo", "Mo", "Mo", "Mo", "Mo", "Mo", "Mo", "Mo", "Mo", "Mo", "Mo", "Mo", "Mo", "Mo", "Mo", "Mo", "Mo", "Mo", "Mo", "Mo", "Mo", "Mo", "Mo", "Mo", "Mo", "Mo", "Mo"], "positions_angstrom": [[-2.716, 5.429, 5.525], [-10.053, 5.429, 5.525], [-1.208, 7.215, 5.5], [-8.545, 7.215, 5.5], [-5.595, 2.074, 5.972], [-12.932, 2.074, 5.972], [-5.034, 4.941, 5.963], [-12.371, 4.941, 5.963], [-2.824, 3.063, 5.966], [-10.161, 3.063, 5.966], [-2.591, 0.247, 6.527], [-9.928, 0.247, 6.527], [-7.85, 4.726, 6.533], [-15.187, 4.726, 6.533], [-0.731, 2.037, 6.469], [-8.068, 2.037, 6.469], [-6.381, 6.849, 6.421], [-13.719, 6.849, 6.421], [-4.485, 3.353, 7.716], [-11.822, 3.353, 7.716], [-2.925, 5.198, 7.933], [-10.262, 5.198, 7.933], [-7.305, 0.107, 8.315], [-14.642, 0.107, 8.315], [-6.812, 2.895, 8.343], [-14.149, 2.895, 8.343], [-4.584, 0.98, 8.31], [-11.921, 0.98, 8.31], [-2.254, 2.586, 8.727], [-9.591, 2.586, 8.727], [-5.613, 5.437, 8.727], [-12.95, 5.437, 8.727], [-3.669, 7.206, 8.978], [-11.006, 7.206, 8.978], [-0.825, 4.793, 8.978], [-8.162, 4.793, 8.978], [-6.155, 1.424, 10.199], [-13.5, 1.34, 10.123], [-4.583, 3.327, 10.223], [-11.911, 3.185, 10.228], [-2.854, 5.44, 10.764], [-10.137, 5.319, 10.754], [-1.175, 0.925, 10.737], [-8.436, 0.878, 10.755], [-7.456, 6.288, 10.707], [-14.822, 6.222, 10.694], [-7.296, 3.455, 11.099], [-14.617, 3.418, 11.154], [-3.977, 0.756, 11.13], [-11.192, 0.454, 11.073], [-5.264, 5.461, 11.293], [-12.688, 5.19, 11.262], [-2.453, 2.942, 11.271], [-9.764, 2.81, 11.276], [-1.737, 6.678, 12.702], [-9.056, 6.582, 12.728], [-6.246, 1.307, 12.901], [-13.487, 1.053, 12.564], [-4.725, 3.81, 13.095], [-11.552, 2.946, 13.086], [-4.014, 6.628, 13.294], [-11.424, 5.743, 13.239], [-2.05, 4.38, 13.218], [-9.104, 4.21, 13.17], [-6.737, 5.901, 13.327], [-14.238, 5.547, 13.312], [-1.318, 1.806, 13.367], [-9.222, 1.236, 13.377], [-7.03, 3.426, 13.61], [-13.913, 3.197, 13.537], [-3.811, 1.617, 13.532], [-11.548, 0.453, 13.712], [-7.237, 4.976, 15.758], [-5.848, 2.659, 15.655], [-4.65, 0.378, 15.574], [-4.565, 5.346, 15.638], [-9.922, 4.65, 15.706], [-8.533, 2.386, 15.682], [-7.31, 0.051, 15.49], [-12.558, 4.198, 15.586], [-11.218, 1.961, 15.694], [-9.925, -0.324, 15.736], [-15.25, 3.692, 15.636], [-13.956, 1.429, 15.582], [-13.839, 6.466, 15.77], [-3.222, 3.154, 15.575], [-16.676, 0.864, 15.732], [-16.559, 5.94, 15.571], [-6.508, 6.377, 17.886], [-5.188, 4.1, 17.913], [-3.915, 1.85, 17.913], [-2.64, -0.422, 17.898], [-9.184, 5.947, 17.908], [-7.868, 3.66, 17.926], [-6.587, 1.376, 17.874], [-11.873, 5.496, 17.934], [-10.571, 3.25, 17.898], [-9.252, 0.974, 17.904], [-14.542, 5.053, 17.905], [-13.259, 2.786, 17.87], [-11.958, 0.546, 17.917], [-17.201, 4.582, 17.853], [-15.92, 2.316, 17.902], [-14.644, 0.073, 17.885], [-7.195, 5.032, 20.193], [-5.905, 2.77, 20.193], [-4.614, 0.507, 20.193], [-4.518, 5.484, 20.193], [-9.872, 4.579, 20.193], [-8.582, 2.317, 20.193], [-7.291, 0.055, 20.193], [-12.549, 4.127, 20.193], [-11.258, 1.865, 20.193], [-9.968, -0.398, 20.193], [-15.226, 3.674, 20.193], [-13.935, 1.412, 20.193], [-13.84, 6.389, 20.193], [-3.228, 3.222, 20.193], [-16.612, 0.96, 20.193], [-16.516, 5.937, 20.193], [-6.502, 6.389, 22.416], [-5.212, 4.127, 22.416], [-3.921, 1.865, 22.416], [-2.631, -0.398, 22.416], [-9.179, 5.937, 22.416], [-7.888, 3.674, 22.416], [-6.598, 1.412, 22.416], [-11.856, 5.484, 22.416], [-10.565, 3.222, 22.416], [-9.275, 0.96, 22.416], [-14.533, 5.032, 22.416], [-13.242, 2.77, 22.416], [-11.952, 0.507, 22.416], [-17.209, 4.579, 22.416], [-15.919, 2.317, 22.416], [-14.628, 0.055, 22.416]]}, "structure_relaxed_by_DFT": {"cell_angstrom": [[-1.195, 7.239, 0.0], [-14.675, 0.0, 0.0], [0.0, 0.0, 27.916]], "elements": ["Si", "Si", "Pd", "Pd", "Pd", "Pd", "Pd", "Pd", "Pd", "Pd", "Pd", "Pd", "Pd", "Pd", "Si", "Si", "Si", "Si", "Si", "Si", "Pd", "Pd", "Pd", "Pd", "Pd", "Pd", "Pd", "Pd", "Pd", "Pd", "Pd", "Pd", "Si", "Si", "Si", "Si", "Si", "Si", "Pd", "Pd", "Pd", "Pd", "Pd", "Pd", "Pd", "Pd", "Pd", "Pd", "Pd", "Pd", "Si", "Si", "Si", "Si", "Si", "Si", "Pd", "Pd", "Pd", "Pd", "Pd", "Pd", "Pd", "Pd", "Pd", "Pd", "Pd", "Pd", "Si", "Si", "Si", "Si", "Mo", "Mo", "Mo", "Mo", "Mo", "Mo", "Mo", "Mo", "Mo", "Mo", "Mo", "Mo", "Mo", "Mo", "Mo", "Mo", "Mo", "Mo", "Mo", "Mo", "Mo", "Mo", "Mo", "Mo", "Mo", "Mo", "Mo", "Mo", "Mo", "Mo", "Mo", "Mo", "Mo", "Mo", "Mo", "Mo", "Mo", "Mo", "Mo", "Mo", "Mo", "Mo", "Mo", "Mo", "Mo", "Mo", "Mo", "Mo", "Mo", "Mo", "Mo", "Mo", "Mo", "Mo", "Mo", "Mo", "Mo", "Mo", "Mo", "Mo", "Mo", "Mo", "Mo", "Mo"], "positions_angstrom": [[-2.716, 5.429, 5.525], [-10.053, 5.429, 5.525], [-1.208, 7.215, 5.5], [-8.545, 7.215, 5.5], [-5.595, 2.074, 5.972], [-12.932, 2.074, 5.972], [-5.034, 4.941, 5.963], [-12.371, 4.941, 5.963], [-2.824, 3.063, 5.966], [-10.161, 3.063, 5.966], [-2.591, 0.247, 6.527], [-9.928, 0.247, 6.527], [-7.85, 4.726, 6.533], [-15.187, 4.726, 6.533], [-0.731, 2.037, 6.469], [-8.068, 2.037, 6.469], [-6.381, 6.849, 6.421], [-13.719, 6.849, 6.421], [-4.485, 3.353, 7.716], [-11.822, 3.353, 7.716], [-2.925, 5.198, 7.933], [-10.262, 5.198, 7.933], [-7.305, 0.107, 8.315], [-14.642, 0.107, 8.315], [-6.812, 2.895, 8.343], [-14.149, 2.895, 8.343], [-4.584, 0.98, 8.31], [-11.921, 0.98, 8.31], [-2.254, 2.586, 8.727], [-9.591, 2.586, 8.727], [-5.613, 5.437, 8.727], [-12.95, 5.437, 8.727], [-3.669, 7.206, 8.978], [-11.006, 7.206, 8.978], [-0.825, 4.793, 8.978], [-8.162, 4.793, 8.978], [-6.146, 1.408, 10.179], [-13.503, 1.35, 10.112], [-4.563, 3.301, 10.222], [-11.911, 3.202, 10.221], [-2.906, 5.476, 10.767], [-10.137, 5.339, 10.738], [-1.172, 0.947, 10.73], [-8.434, 0.898, 10.739], [-7.469, 6.284, 10.712], [-14.84, 6.234, 10.687], [-7.26, 3.455, 11.079], [-14.628, 3.438, 11.138], [-3.971, 0.697, 11.102], [-11.2, 0.462, 11.047], [-5.286, 5.423, 11.262], [-12.693, 5.214, 11.209], [-2.436, 2.97, 11.242], [-9.764, 2.828, 11.242], [-1.716, 6.702, 12.688], [-9.05, 6.592, 12.706], [-6.224, 1.3, 12.844], [-13.485, 1.086, 12.553], [-4.711, 3.795, 13.095], [-11.507, 2.959, 13.093], [-3.986, 6.622, 13.3], [-11.416, 5.729, 13.199], [-2.044, 4.414, 13.193], [-9.068, 4.229, 13.109], [-6.677, 5.906, 13.305], [-14.212, 5.556, 13.282], [-1.336, 1.855, 13.334], [-9.217, 1.233, 13.346], [-7.022, 3.412, 13.558], [-13.883, 3.222, 13.488], [-3.808, 1.593, 13.468], [-11.528, 0.438, 13.641], [-7.273, 4.979, 15.7], [-5.823, 2.667, 15.592], [-4.651, 0.367, 15.55], [-4.563, 5.345, 15.596], [-9.948, 4.616, 15.604], [-8.553, 2.372, 15.653], [-7.314, 0.056, 15.445], [-12.549, 4.203, 15.543], [-11.234, 1.943, 15.645], [-9.922, -0.34, 15.687], [-15.248, 3.695, 15.585], [-13.962, 1.425, 15.528], [-13.878, 6.457, 15.73], [-3.208, 3.16, 15.528], [-16.646, 0.881, 15.684], [-16.561, 5.943, 15.533], [-6.513, 6.37, 17.837], [-5.208, 4.087, 17.859], [-3.923, 1.842, 17.846], [-2.653, -0.434, 17.851], [-9.196, 5.936, 17.848], [-7.891, 3.658, 17.88], [-6.606, 1.37, 17.835], [-11.88, 5.486, 17.873], [-10.584, 3.244, 17.847], [-9.271, 0.964, 17.862], [-14.553, 5.047, 17.852], [-13.266, 2.774, 17.824], [-11.96, 0.533, 17.874], [-17.218, 4.572, 17.812], [-15.927, 2.307, 17.845], [-14.648, 0.06, 17.844], [-7.206, 5.024, 20.117], [-5.915, 2.761, 20.117], [-4.625, 0.499, 20.117], [-4.529, 5.476, 20.117], [-9.883, 4.571, 20.117], [-8.592, 2.309, 20.117], [-7.302, 0.046, 20.117], [-12.56, 4.119, 20.117], [-11.269, 1.856, 20.117], [-9.978, -0.406, 20.117], [-15.236, 3.666, 20.117], [-13.946, 1.404, 20.117], [-13.85, 6.381, 20.117], [-3.238, 3.214, 20.117], [-16.623, 0.951, 20.117], [-16.527, 5.928, 20.117], [-6.513, 6.381, 22.34], [-5.222, 4.119, 22.34], [-3.932, 1.856, 22.34], [-2.641, -0.406, 22.34], [-9.19, 5.928, 22.34], [-7.899, 3.666, 22.34], [-6.608, 1.404, 22.34], [-11.866, 5.476, 22.34], [-10.576, 3.214, 22.34], [-9.285, 0.951, 22.34], [-14.543, 5.024, 22.34], [-13.253, 2.761, 22.34], [-11.962, 0.499, 22.34], [-17.22, 4.571, 22.34], [-15.929, 2.309, 22.34], [-14.639, 0.046, 22.34]]}, "notes_on_the_results": {"warnings": ["The ceramic's top, from which the height is taken, is at its highest Si, and 0.20 Å above the bare face's. Of the atoms in its outer 1 Å, 3 of 6 Si have risen by 0.12 to 0.29 Å, 3 of 12 Pd have risen by 0.19 to 0.31 Å and 2 of 6 Si have sunk by 0.14 to 0.16 Å. The rest have kept their heights within 0.1 Å.", "The ceramic itself would cleave for less than the work of adhesion, at 3.51 J/m²."]}, "run_times": ["search of a film's placings with PET-MAD (136 atoms): 139 s on 16 vCPUs (AMD EPYC).", "r²SCAN+rVV10 relaxation of a slab, 5 runs (64 to 136 atoms): 42 to 1,765 s each on 16 vCPUs (AMD EPYC, Intel Xeon)."]}